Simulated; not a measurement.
{"formula": "LaScPd2", "space_group": "P4/mmm", "property": "orbital make-up of the electronic states", "method": {"name": "r²SCAN, with Löwdin's projections of the states", "program": "our DFT code", "known_error": "In our tests on 61 crystals, our DFT code and VASP agreed within 0.05 eV on a centre and 1 point on a share nine times in ten, but another choice of orbitals often changes a share by 10 to 60% of itself, and typically moves a centre by 0.1 eV, or by 0.3 for an early metal's d and 0.7 for a metal's p."}, "notes": ["Our DFT code projects the states on free atoms' orbitals, made orthogonal by Löwdin's method, and our own script averages over energy, so counts and shares are approximate.", "A shell's centre is the mean energy of the middle 80% of its filled states, over all its element's atoms, and its marks are the means around their 10% and 90% points. Its count includes its share of the bonds, so a formally empty shell has one too.", "Energies are from the Fermi level, and states are counted down to −12 eV, or −17 for La 5d and Sc 3d. A shell may have gaps between its marks, so its centre is a mean and needn't be a level. Weight in a distant band can pull a mark far out, and the centre too.", "Densities of states are of both spins, and are converged to about 5%, except beside narrow peaks and in dips. Those at the Fermi level are averaged over about 0.1 eV, so beside a steep edge they take in its tail.", "The rest of the states lies in shells that aren't named, such as most elements' outer s, or in no orbital, as between the atoms. Most metals' empty p shells aren't projected on, so their neighbours' counts and shares take in part of that weight.", "The d shells of La and Sc are wide enough to take in part of the neighbours' states, so their weight in the filled states and at the Fermi level can be too high.", "The f shell of La is empty in the free atom, so its count is mixed in from other states, and its weight in the filled states and at the Fermi level depends much on the projection."], "structure": {"cell": {"a": 3.411, "c": 7.206}, "sites": [["La", "1a", 0, 0, 0], ["Sc", "1b", 0, 0, 0.5], ["Pd", "2h", 0.5, 0.5, 0.294]], "relaxed_in": "r²SCAN", "starting_structure": "a calculated one from the Alexandria database"}, "values": {"filled_shells": {"La 5d": {"electrons_per_atom": 2.2, "centre_eV": -2.1, "lower_mark_eV": -4.3, "upper_mark_eV": -0.2}, "La 4f": {"electrons_per_atom": 0.2, "centre_eV": -1.92, "lower_mark_eV": -3.9, "upper_mark_eV": -0.1}, "Sc 3d": {"electrons_per_atom": 1.7, "centre_eV": -2.47, "lower_mark_eV": -4.3, "upper_mark_eV": -0.2}, "Pd 4d": {"electrons_per_atom": 9.3, "centre_eV": -3.43, "lower_mark_eV": -4.3, "upper_mark_eV": -2.4}}, "states_at_the_fermi_level_per_eV_per_atom": 0.92, "mean_states_per_eV_per_atom_in_ranges_from_the_fermi_level": {"−1.5 to 0 eV": 0.5, "−0.3 to 0 eV": 0.75, "0 to 0.3 eV": 0.97, "0 to 1.5 eV": 1.04}, "shares_at_the_fermi_level_percent": {"La 5d": 39, "Sc 3d": 24, "Pd 4d": 10, "La 4f": 4, "the rest": 22}, "states_at_the_fermi_level_per_eV_per_atom_of_its_element": {"La 5d": 1.43, "La 4f": 0.16, "Sc 3d": 0.9, "Pd 4d": 0.19}}, "ground_state": {"method": "r²SCAN", "program": "our DFT code", "energy_above_hull_meV_per_atom": 72, "magnetic_order": "none"}, "notes_on_the_results": {"notes": ["Within 1.5 eV of the Fermi level the density of states, per eV and atom and averaged over about 0.1 eV, is highest (1.41) at +1.35 eV. Within 1.5 eV of the Fermi level it is lowest (0.22) at −0.95 eV."]}, "run_times": {"this_property": ["Our DFT code, r²SCAN single point with density of states (4 atoms, 500 k-points, 3,249-point k-mesh for the density of states): 18 s on 4 vCPUs (AMD EPYC)."]}}